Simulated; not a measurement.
{"formula": "LaAuSi3", "space_group": "I4mm", "property": "Mössbauer parameters", "of": {"nucleus": "197Au"}, "method": {"name": "r²SCAN", "program": "dft", "known_error": "Those of linear gold(I) were 11 to 38% too small, and those of square-planar gold(III) up to 1.9 mm/s off, most of all where the measured one is near zero."}, "notes": ["Spin–orbit coupling is left out, which can move the gradients at and beside Au. In our tests it moved some heavy elements' by next to nothing, and Bi's in Bi₂Se₃ by over half.", "The line was fitted to shifts from −1.47 to +2.45 mm/s, so one outside that range may be further off."], "structure": {"cell": {"a": 4.503, "c": 9.461}, "sites": [["La", "2a", 0, 0, 0], ["Au", "2a", 0, 0, 0.3666], ["Si", "2a", 0, 0, 0.6319], ["Si", "4b", 0, 0.5, 0.2439]], "relaxed_in": "r²SCAN", "starting_structure": "a calculated one from the Alexandria database"}, "values": {"sites": {"Au": {"isomer_shift_mm_per_s": null, "quadrupole_splitting_mm_per_s": -0.72, "Vzz_1e21_V_per_m2": -6.74, "asymmetry": 0, "Vzz_axis": "along c (towards a neighbouring Si)"}}}, "ground_state": {"method": "r²SCAN", "program": "dft", "energy_above_hull_meV_per_atom": 97, "magnetic_order": "none"}, "notes_on_the_results": {"notes": ["The parameters are for atoms at rest. Velocities are for the γ ray of 77.3 keV. The splitting has the sign of eQVzz, for the ground level's tabulated quadrupole moment Q of +547 mb (Stone, IAEA, INDC(NDS)-0833, 2021).", "At Au the isomer shift comes out as +3.65 mm/s.", "By Löwdin's projections in the DFT code, Au's d orbitals hold 9.46 electrons, and dxy + dx²−y² − (dxz + dyz)/2 − dz² is −0.02, with z along the axis of Vzz. These counts move charge from anions to cations, so they compare only between sites with like neighbours, and to about 0.03 electron. A positive imbalance makes Vzz more positive, but uneven p orbitals, which aren't counted, often outweigh it.", "The isomer shift is against a source in Pt, from the density at the nucleus by a straight line that is fitted to the measured shifts of 12 sites. It misses those by nearly a fifth of their range, so the shift isn't given as a value."]}, "run_times": {"this_property": ["r²SCAN single point with electric field gradients (5 atoms, 3,888 k-points): 58 s on 4 vCPUs (Intel Xeon).", "r²SCAN single point with electric field gradients on a coarser k-mesh as a check (5 atoms, 2,025 k-points): 20 s on 4 vCPUs (Intel Xeon).", "r²SCAN single point (5 atoms, 972 k-points): 17 s on 4 vCPUs (AMD EPYC).", "Together these used 6.3 vCPU-minutes."]}}